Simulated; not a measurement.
{"formula": "Sm3Au3Bi4", "space_group": "I-43d", "property": "point defect", "of": {"defect": "Au on Sm's site"}, "method": {"name": "HSE06 supercell at one k-point, with the atoms held where r²SCAN+rVV10 left them after a search in PBEsol, and corrected for its size", "program": "VASP 6.6.1, with our DFT code for the band gap and the permittivities, our DFT code for the step to the valence-band top, and pydefect 0.10.1 for the correction", "known_error": "This sort of defect wasn't checked systematically, but donors' levels deeper than 0.1 eV were 0.3 eV from measured ones on average, and anion vacancies' 0.5 eV. Any check of this hybrid's levels against measurement, here or in the notes, used r²SCAN's step from the supercell's highest filled level to the valence-band top. None was repeated with the hybrid's own step, which is used here. That step is calculated in our DFT code, and is taken to be the same in VASP."}, "notes": ["Charges from 0 to −4 were calculated, in a supercell of 60 atoms whose images lie 10.1 Å apart. There, at one mean-value k-point, away from Γ, VASP relaxed 20 defect structures with PBEsol, and then, with r²SCAN+rVV10, the best at each charge that the defect held. A relaxation stops, often at its first step in the second functional, once it is predicted to gain under 4 meV more in the first or 8 meV in the second, and that gain is counted. One that runs out of steps may have up to 50 meV left. The size correction (after Kumagai and Oba) uses a static permittivity of 36.", "Where Au has a partly filled d or f shell, its levels are less sure, since its structures and spins come from semilocal functionals, and a hybrid too can misplace such a shell.", "The remaining notes are on the crystal's structure and ground state.", "Sm is calculated as trivalent, with its 4f electrons held in the core, so their moment and levels are left out. Its PAW file is pslibrary's, regenerated with an added f projector that was set by agreement with VASP.", "Sm's empty 4f level may really lie below the conduction band, and narrow the gap.", "Without spin–orbit coupling, the gap in r²SCAN+rVV10 of a compound of Pb, Bi or Po can be far wider than the real one, as it is in PbTe and Bi₂Te₃."], "caution": "Some of these results are doubtful; see the notes after them.", "values": {"host_band_gap_eV": 0.77, "stable_charges": [0, -1, -2], "further_charges_may_be_stable": true, "transition_levels": [{"charges": "0/-1", "above_valence_band_eV": null, "below_conduction_band_eV": null}, {"charges": "-1/-2", "above_valence_band_eV": null, "below_conduction_band_eV": null}]}, "structure": {"cell": {"a": 10.136}, "sites": [["Sm", "12a", 0.375, 0, 0.25], ["Au", "12b", 0.875, 0, 0.25], ["Bi", "16c", 0.0896, 0.0896, 0.0896]], "relaxed_in": "r²SCAN+rVV10", "starting_structure": "a calculated one from the Materials Project"}, "ground_state": {"method": "r²SCAN+rVV10", "program": "our DFT code", "energy_above_hull_meV_per_atom": 0, "magnetic_order_without_4f_moments": "none"}, "notes_on_the_results": {"notes": ["VASP then ran HSE06 on two of the defect's structures and on the perfect cell, with the atoms held. Those are the states that were stable in r²SCAN or might become so, with any other spin that lay lowest in PBEsol but that neither of the two could hold, and the hybrid hasn't tested any other charge. The valence-band top is the perfect cell's highest level, moved by HSE06's own step from its k-point to the true top, and the gap of 0.8 eV is HSE06's by our DFT code. Spin–orbit coupling is left out, and may narrow that gap by up to about 1 eV. The 4f electrons of Sm are held in the core, so any band edge, level or trapping that they would bring is left out. The step from the perfect cell's highest filled level to the valence-band top is 0.17 eV, by two HSE06 runs in our DFT code on r²SCAN+rVV10's structures: the perfect supercell at its one k-point, and the crystal's own cell on a k-mesh. Having only one k-point shifts that level, usually downwards through the exact exchange, and counting the step from it cancels that error.", "A carrier is widely spread in the hybrid. In so small a cell its exchange with itself and the size correction then make its level too deep, so that isn't settled. In our tests such acceptors came out 0.15 to 0.35 eV deeper than measured.", "As the Fermi level rises through the gap, the defect's charge goes from 0 to −1, then −2. (0/−1) isn't settled: at a charge of 0, a further hole may well be held like the one before it, but this method can't show by how much. (−1/−2) isn't settled, and came out 0.21 eV above the valence-band top and 0.56 eV below the conduction-band bottom. It isn't known whether the defect can turn positive.", "Counting from the valence-band top, the study from r²SCAN+rVV10's energies, in the same gap, has (0/−1) shallow, under 0.01 eV from the valence-band top by a hydrogen-like model; (−1/−2) shallow, about 0.039 eV from the valence-band top by a hydrogen-like model.", "At a charge of −2, it has 4 Bi at 2.70 to 3.64 Å, 3 Au at 2.90 to 3.29 Å and 2 Sm at 3.01 to 3.03 Å, where Sm had 4 Au at 3.10 Å and 8 Bi at 3.44 to 3.58 Å (of which 2 Au are now 3.95 to 5.48 Å away and 4 Bi are now 4.40 to 5.52 Å away), and lies 2.4 Å off the site. At a charge of −1, with one unpaired electron, it has 4 Bi at 2.70 to 3.66 Å, 3 Au at 2.89 to 3.30 Å and 2 Sm at 2.99 to 3.04 Å, where Sm had 4 Au at 3.10 Å and 8 Bi at 3.44 to 3.58 Å (of which 2 Au are now 3.94 to 5.48 Å away and 4 Bi are now 4.38 to 5.48 Å away), and lies 2.4 Å off the site.", "At a charge of −1 a carrier has a wide orbital, which in so small a cell gains up to 0.08 eV too much by exchange with itself, so it may be bound that much less.", "Each charge's spin was chosen at a k-point that splits degenerate levels, and in PBEsol unless another came close there, so a higher one may be the true one. At a charge of −2 and −1 it has moved so far that it is really an interstitial beside a vacancy. Only the nearest neighbours are listed, so longer bonds may be left out.", "The remaining notes are on the crystal's structure and ground state.", "A further run in VASP shows that spin–orbit coupling may open, close or invert a gap in the ground state."]}, "run_times": {"this_property": ["Our DFT code, r²SCAN single point, 2 runs (20 atoms): 16 s (3×3×3 k-mesh) and 39 s (5×5×5 k-mesh) on 4 vCPUs (Intel Xeon).", "Our DFT code, r²SCAN single point with band energies, 2 runs (20 atoms, 4×4×4 k-mesh): 16 s (bands at 20 k-points) and 30 s (bands at 19 k-points) on 16 vCPUs (Intel Xeon).", "Our DFT code, r²SCAN single point with band energies (20 atoms, 32 k-points, bands at 4 k-points): 34 s on 4 vCPUs (Intel Xeon).", "Our DFT code, HSE06 single point with band energies (20 atoms, 3×3×3 k-mesh, bands at 1 k-point): 1.7 min on 16 vCPUs (AMD EPYC).", "Our DFT code, r²SCAN DFPT Γ-point phonons, permittivity and Born charges with their ground state (20 atoms, 5×5×5 k-mesh, 10×10×10 k-mesh for the field's response in a reduced basis): 19 min on 32 vCPUs (Intel Xeon).", "pydefect, finite-size charge corrections, 22 runs: 2 to 3 s each on 4 vCPUs, summing to 54 s.", "Our DFT code, HSE06 single point of the perfect supercell for the step to the valence-band top (60 atoms, 1 k-point): 29 s on 16 vCPUs (Intel Xeon).", "Our DFT code, HSE06 single point with band edges for the step to the valence-band top (20 atoms, 64 k-points): 1.8 min on 16 vCPUs (Intel Xeon).", "Its runs, timed or not, include those on the perfect crystal, and the semilocal search for the defect's structures."]}}